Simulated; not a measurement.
{"formula": "MgTa2O6", "space_group": "Pmn2_1", "property": "band gap under pressure", "method": {"name": "r²SCAN, from cells of slightly less and more volume with the shape and atoms relaxed, at 0 K", "program": "dft", "known_error": "In our tests of r²SCAN on nine mostly stiff crystals without moments, the gap's dE/d ln V was on average 1.0 eV from the measured one and its dE/dP 7 meV per GPa, though a soft crystal's error per GPa can be many times that."}, "notes": ["The slopes leave out spin–orbit coupling, which can change them.", "The remaining notes are on the crystal's structure and ground state.", "In a wide-gap oxide of Ti, V, Nb, Ta, Mo or W, the gap in r²SCAN is typically 0 to 15% below the measured edge of absorption, by our tests."], "values": {"gap_slope_with_pressure_meV_per_GPa": 27.1, "gap_slope_with_log_volume_eV": -3.87, "least_direct_gap_slope_with_log_volume_eV": -4.49, "hydrostatic_bulk_modulus_GPa": 143}, "measured": ["Measured on MgTa2O6 (P42/mnm): bulk modulus 205.8 GPa (powder, high-pressure synchrotron X-ray diffraction)."], "structure": {"cell": {"a": 7.501, "b": 5.493, "c": 5.149}, "sites": [["Mg", "2a", 0, 0.1768, 0], ["Ta", "4b", 0.2475, 0.7387, 0.0233], ["O", "2a", 0, 0.2713, 0.3865], ["O", "2a", 0, 0.7882, 0.1299], ["O", "4b", 0.1827, 0.4356, 0.8545], ["O", "4b", 0.1919, 0.9777, 0.7609]], "relaxed_in": "r²SCAN", "starting_structure": "a calculated one from the Alexandria database"}, "ground_state": {"method": "r²SCAN", "program": "dft", "energy_above_hull_meV_per_atom": 77, "band_gap_eV": 3.63, "band_gap_with_spin_orbit_eV": 3.57, "magnetic_order": "none"}, "notes_on_the_results": {"notes": ["With 2% less and more volume (steps of 0.02 in ln V), and the shape and atoms relaxed, the pressure changes by +2.97 and −2.74 GPa, which is a bulk modulus of 143 GPa. Each 1% of volume changes a by 0.26%, b by 0.31% and c by 0.44%.", "The r²SCAN gap changes by +78 meV when squeezed and by −77 meV when stretched, so dE/d ln V is −3.87 eV and dE/dP is 27.1 meV per GPa.", "The least direct gap changes by +92 meV when squeezed and by −88 meV when stretched, so its dE/d ln V is −4.49 eV and its dE/dP is 31.5 meV per GPa.", "The remaining notes are on the crystal's structure and ground state.", "The crystal lies 77 meV per atom above another structure of this formula, one built by analogy with a form of CdTa₂O₆, in space group Pbcn.", "Another structure of this formula, a measured one (COD 2002433) in space group P4_2/mnm, lies 71 meV per atom below the crystal."]}, "run_times": {"this_property": ["r²SCAN relaxation in a fixed cell, 6 runs (18 atoms, 200 k-points): from 11 s (3 steps) to 70 s (6 steps) on 16 vCPUs, summing to 4.3 min.", "r²SCAN single point with band energies, 2 runs (18 atoms, 54 k-points, bands at 44 k-points): 28 to 50 s each on 4 vCPUs (Intel Xeon).", "r²SCAN single point with band energies (18 atoms, 54 k-points, bands at 56 k-points): 12 s on 16 vCPUs (Intel Xeon).", "Together these used 77 vCPU-minutes."]}}